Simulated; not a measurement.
{"formula": "Rb2Li2CeTe4", "space_group": "C2/m", "property": "effective masses", "method": {"name": "r²SCAN+rVV10 without spin–orbit coupling or phonons, as the bare bands' conductivity masses, averaged over each edge's carriers at 300 K", "program": "The DFT code and BoltzTraP2 26.3.1"}, "notes": ["A carrier's mass is the harmonic mean over directions.", "The distance to the next band is the least at one k-point, among the states within 0.1 eV of the edge.", "A density-of-states mass gives the effective density of states at 300 K, and can lie under the conductivity mass where a band isn't parabolic.", "Spin–orbit coupling on its heavy atoms can change the masses markedly.", "Values are capped at 50 mₑ. A heavier mass is only rough, and the interpolation's noise can make it far too light.", "Coordinates of k are in the reciprocal axes of the conventional cell.", "The remaining notes are on the crystal's structure and ground state.", "r²SCAN leaves the 4f electron of trivalent Ce at the Fermi level, which can make an insulator a metal. A partly filled 4f shell has several states in r²SCAN, and a calculation can end in one that is up to 0.1 eV per atom above the lowest.", "Without spin–orbit coupling, a narrow gap in r²SCAN+rVV10 of a compound of Sb, Te, Hg or Tl can be too wide as well as too narrow.", "With spin–orbit coupling a gap in r²SCAN+rVV10 is usually too narrow, so it needn't be nearer the real one than the gap without."], "caution": "Some of these results are doubtful; see the notes after them.", "structure": {"cell": {"a": 16.594, "b": 4.597, "c": 8.405, "beta": 109.73}, "sites": [["Rb", "4i", 0.1371, 0, 0.5659], ["Li", "4i", 0.3188, 0, 0.0118], ["Ce", "2a", 0, 0, 0], ["Te", "4i", 0.1957, 0, 0.1762], ["Te", "4i", 0.4854, 0, 0.2378]], "relaxed_in": "r²SCAN+rVV10", "starting_structure": "a calculated one from the Alexandria database"}, "values": {"electron_mass_mₑ": "over 50", "electron_masses_by_direction_mₑ": {"along b": 20, "at 4° from c": "over 50", "at 4° from the normal to the bc plane": "over 50"}, "electron_density_of_states_mass_mₑ": 32, "effective_density_of_conduction_states_at_300_K_per_cm3": 4.6e+21, "conduction_bottom_at": "Γ", "distance_to_the_next_conduction_band_eV": 0.0, "hole_mass_mₑ": 2.0, "hole_masses_by_direction_mₑ": {"along b": 1.4, "at 6° from a": 1.8, "at 6° from the normal to the ab plane": 5.2}, "hole_density_of_states_mass_mₑ": 4.2, "effective_density_of_valence_states_at_300_K_per_cm3": 2.2e+20, "valence_top_at": "zone-boundary point k = (1, 0, 0)", "distance_to_the_next_valence_band_eV": 0.0}, "ground_state": {"method": "r²SCAN+rVV10", "program": "dft", "energy_above_hull_meV_per_atom": 17, "magnetic_order": "none"}, "notes_on_the_results": {"notes": ["The conduction band comes within 0.02 eV of its bottom at the zone-boundary point k = (1, 0, 0) too.", "Electrons, whose edge lies at Γ: 20.1 mₑ along b, 420 at 4° from c and 2000 at 4° from the normal to the bc plane, with a harmonic mean of 57. Their band comes within 0.02 eV of that edge at the zone-boundary point k = (1, 0, 0), where the gap counts as direct. Their density-of-states mass, with all bands and valleys, is 32.2 mₑ. At the edge's own wavevector, the next band lies 0.13 eV higher. Among the states within 0.1 eV of the edge, that vertical distance falls to zero.", "HSE06 puts the conduction bottom at zone-boundary point k = (0.5, 0.5, −0.5), so the electrons' masses may differ from these.", "HSE06 puts the valence top at Γ, so the holes' masses may differ from these.", "With spin–orbit coupling the conduction bottom is at the zone-boundary point k = (0.5, 0.5, 0), so the electrons' masses may differ from these.", "With spin–orbit coupling the valence top is at Γ, so the holes' masses may differ from these.", "The conduction band may be cerium's 4f, which r²SCAN misplaces.", "A check of the slopes at some points suggests that the interpolation makes the holes about 9% too heavy.", "The remaining notes are on the crystal's structure and ground state.", "Its Ce comes out tetravalent, with no moment, which is doubtful in a compound without N, O, F or Cl: in our tests Ce was trivalent in all 30 such compounds that had a gap and a measured structure, though most of their formulas ask for that. So the real crystal, if it exists, may have moments on Ce, and then a narrower gap or none, whatever the method's usual error."], "on_the_method": {"known_error": "We have no test on bands as narrow as its electrons', whose masses depend strongly on the functional, and whose real carriers often hop as small polarons."}}, "run_times": {"this_property": ["r²SCAN+rVV10 single point with band energies, 5 runs (9 atoms, 80 k-points): from 6 s (bands at 58 k-points) to 24 s (bands at 320 k-points) on 16 vCPUs, summing to 90 s.", "r²SCAN+rVV10 single point with band energies (9 atoms, 80 k-points, bands at 1 k-point): 16 s on 4 vCPUs (Intel Xeon).", "BoltzTraP2, band interpolation and Boltzmann transport (9 atoms, 12 bands, 574 irreducible k-points): 11 s on 4 vCPUs (AMD EPYC).", "Together these used 26 vCPU-minutes."]}}